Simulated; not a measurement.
{"formula": "Li3MnSb4O12", "space_group": "P1", "property": "electric field gradients and quadrupole couplings", "method": {"name": "r²SCAN+U (U = 1.7 eV on Mn)", "program": "dft", "known_error": "In our tests on 74 crystals, none a known magnet or with a U, 83 quadrupole couplings lay typically 10% from the measured ones, but small ones can be far off, and in four salts with nearly degenerate d orbitals Fe's Mössbauer splittings were mostly 1.6 to 3 times too large."}, "notes": ["The gradients are for atoms at rest. Vzz is the tensor's principal value of largest size. A coupling is the size of eQVzz/h, for the isotope's tabulated quadrupole moment Q (Stone, IAEA, INDC(NDS)-0833, 2021). A site's number counts its element's sites in the structure's order.", "Spin–orbit coupling is left out, which can move the gradients at and beside Sb. In our tests it moved some heavy elements' by next to nothing, and Bi's in Bi₂Se₃ by over half.", "The gradients are those of the magnetic state, whose order, uneven filling of the orbitals or slight distortion can give a site a gradient or an asymmetry that the structure's symmetry forbids. Where it makes a site's atoms differ, the largest is given. An NQR line leaves out the hyperfine field of that order, which would split it.", "The remaining notes are on the crystal's structure and ground state.", "r²SCAN+U can choose the wrong magnetic order, or give one to a crystal that really has none."], "caution": "Some of these results are doubtful; see the notes after them.", "values": {"sites": {"Li1": {"Vzz_1e21_V_per_m2": 0.16, "asymmetry": 0.18, "isotope": "7Li", "quadrupole_coupling_size_MHz": 0.155, "highest_NQR_line_MHz": 0.078}, "Li2": {"Vzz_1e21_V_per_m2": 0.13, "asymmetry": 0.28, "isotope": "7Li", "quadrupole_coupling_size_MHz": 0.128, "highest_NQR_line_MHz": 0.065}, "Li3": {"Vzz_1e21_V_per_m2": 0.11, "asymmetry": 0.35, "isotope": "7Li", "quadrupole_coupling_size_MHz": 0.105, "highest_NQR_line_MHz": 0.054}, "Mn": {"Vzz_1e21_V_per_m2": 5.45, "asymmetry": 0.13, "isotope": "55Mn", "quadrupole_coupling_size_MHz": 43.5, "highest_NQR_line_MHz": 13.0}, "Sb1": {"Vzz_1e21_V_per_m2": 1.29, "asymmetry": 0.74, "Vzz_axis": "towards a neighbouring O", "isotope": "121Sb", "quadrupole_coupling_size_MHz": 17.0, "highest_NQR_line_MHz": 4.69}, "Sb2": {"Vzz_1e21_V_per_m2": 1.15, "asymmetry": 0.1, "Vzz_axis": "towards a neighbouring O", "isotope": "121Sb", "quadrupole_coupling_size_MHz": 15.0, "highest_NQR_line_MHz": 4.5}, "Sb3": {"Vzz_1e21_V_per_m2": -1.26, "asymmetry": 0.44, "Vzz_axis": "at 26° to its shortest bond (to O)", "isotope": "121Sb", "quadrupole_coupling_size_MHz": 16.5, "highest_NQR_line_MHz": 4.78}, "Sb4": {"Vzz_1e21_V_per_m2": -1.22, "asymmetry": 0.88, "Vzz_axis": "towards a neighbouring O", "isotope": "121Sb", "quadrupole_coupling_size_MHz": 16.1, "highest_NQR_line_MHz": 4.33}, "O1": {"Vzz_1e21_V_per_m2": 12.4, "asymmetry": 0.4, "isotope": "17O", "quadrupole_coupling_size_MHz": 7.71, "highest_NQR_line_MHz": 2.24}, "O2": {"Vzz_1e21_V_per_m2": 12.8, "asymmetry": 0.32, "isotope": "17O", "quadrupole_coupling_size_MHz": 7.93, "highest_NQR_line_MHz": 2.33}, "O3": {"Vzz_1e21_V_per_m2": 12.1, "asymmetry": 0.13, "isotope": "17O", "quadrupole_coupling_size_MHz": 7.5, "highest_NQR_line_MHz": 2.24}, "O4": {"Vzz_1e21_V_per_m2": 11.5, "asymmetry": 0.57, "isotope": "17O", "quadrupole_coupling_size_MHz": 7.09, "highest_NQR_line_MHz": 2.01}, "O5": {"Vzz_1e21_V_per_m2": 11.4, "asymmetry": 0.56, "isotope": "17O", "quadrupole_coupling_size_MHz": 7.08, "highest_NQR_line_MHz": 2.01}, "O6": {"Vzz_1e21_V_per_m2": 12.6, "asymmetry": 0.38, "isotope": "17O", "quadrupole_coupling_size_MHz": 7.82, "highest_NQR_line_MHz": 2.28}, "O7": {"Vzz_1e21_V_per_m2": 12.4, "asymmetry": 0.05, "isotope": "17O", "quadrupole_coupling_size_MHz": 7.65, "highest_NQR_line_MHz": 2.29}, "O8": {"Vzz_1e21_V_per_m2": 12.1, "asymmetry": 0.11, "isotope": "17O", "quadrupole_coupling_size_MHz": 7.49, "highest_NQR_line_MHz": 2.24}, "O9": {"Vzz_1e21_V_per_m2": 12.7, "asymmetry": 0.32, "isotope": "17O", "quadrupole_coupling_size_MHz": 7.84, "highest_NQR_line_MHz": 2.31}, "O10": {"Vzz_1e21_V_per_m2": 13.2, "asymmetry": 0.33, "isotope": "17O", "quadrupole_coupling_size_MHz": 8.16, "highest_NQR_line_MHz": 2.4}, "O11": {"Vzz_1e21_V_per_m2": 13.2, "asymmetry": 0.33, "isotope": "17O", "quadrupole_coupling_size_MHz": 8.14, "highest_NQR_line_MHz": 2.39}, "O12": {"Vzz_1e21_V_per_m2": 11.8, "asymmetry": 0.52, "isotope": "17O", "quadrupole_coupling_size_MHz": 7.33, "highest_NQR_line_MHz": 2.1}}}, "structure": {"cell": {"a": 5.237, "b": 5.516, "c": 7.617, "alpha": 85.92, "beta": 89.97, "gamma": 89.97}, "sites": [["Li", "1a", 0, 0, 0], ["Li", "1a", 0.0006, 0.0048, 0.4985], ["Li", "1a", 0.4971, 0.5169, 0.0035], ["Mn", "1a", 0.498, 0.506, 0.495], ["Sb", "1a", 0.4991, 0.9506, 0.2115], ["Sb", "1a", 0.5011, 0.9396, 0.7221], ["Sb", "1a", 0.9965, 0.4414, 0.2109], ["Sb", "1a", 0.9986, 0.4364, 0.7245], ["O", "1a", 0.1331, 0.4185, 0.9666], ["O", "1a", 0.1776, 0.1203, 0.2712], ["O", "1a", 0.1991, 0.7335, 0.6407], ["O", "1a", 0.3014, 0.2365, 0.6439], ["O", "1a", 0.3174, 0.6213, 0.2635], ["O", "1a", 0.3663, 0.9184, 0.9657], ["O", "1a", 0.6233, 0.9138, 0.4632], ["O", "1a", 0.6704, 0.6062, 0.7673], ["O", "1a", 0.6902, 0.2506, 0.1392], ["O", "1a", 0.8006, 0.7439, 0.1388], ["O", "1a", 0.8263, 0.1083, 0.7711], ["O", "1a", 0.8788, 0.4152, 0.4641]], "relaxed_in": "r²SCAN+U (U = 1.7 eV on Mn)", "starting_structure": "a calculated one from the Alexandria database"}, "ground_state": {"method": "r²SCAN+U", "program": "dft", "energy_above_hull_meV_per_atom": 74, "magnetic_order": "antiferromagnetic", "kind_of_order_is_decided_in_this_method": false}, "notes_on_the_results": {"notes": ["By Löwdin's projections, Sb1's p orbital along the axis of Vzz holds 0.58 electrons, and the two across it 0.59 each on average; Sb3's p orbital along the axis of Vzz holds 0.59 electrons, and the two across it 0.58 each on average; Sb4's p orbital along the axis of Vzz holds 0.59 electrons, and the two across it 0.58 each on average. These counts move charge from anions to cations, so they compare only between sites with like neighbours, and to about 0.03 electron. In our tests an imbalance of under 0.2 electron followed the gradient poorly.", "At Li1, Li2, Li3, Mn, O1, O2, O3, O4, O5, O6, O7, O8, O9, O10, O11 and O12, a coarser mesh of k-points may change the gradient by up to a quarter, or by 0.04 × 10²¹ V/m² where it is small.", "Where the asymmetry is near 1, Vzz's sign and axis say little.", "The remaining notes are on the crystal's structure and ground state.", "The magnetic order is undecided, since the lowest states are too close to rank with confidence.", "The electrons with a U may settle in several states, and this is the lowest that a search found in this cell.", "The ground state's Fermi level lies about 1.5 eV above a gap of about 0.8 eV, with 2 electrons between them for every 40 atoms.", "The crystal comes out as a metal with its U, which suits insulators: a U favours moments, and an order of charges or orbitals that would open a gap can be missed."]}, "run_times": {"this_property": ["r²SCAN+U single point with electric field gradients, 2 runs (40 atoms, spin-polarised): 5.2 min (150 k-points) and 8.9 min (294 k-points) on 16 vCPUs (Intel Xeon).", "r²SCAN+U single point (40 atoms, 245 k-points, spin-polarised): 8.9 min on 16 vCPUs (Intel Xeon).", "Together these used 6.1 vCPU-hours."]}}